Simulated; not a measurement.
{"formula": "K2NaSnAs2", "space_group": "Ibam", "property": "relaxed structure and formation energy", "method": {"name": "r²SCAN+rVV10", "program": "dft"}, "notes": ["A learned potential took the relaxation's first steps, and DFT finished it. No distortion of lower symmetry was looked for, except any that an order of spins or orbitals brings, so the crystal may be unstable against one.", "The values with spin–orbit coupling rest on a further run, with no atom moved. All the others leave it out.", "The hull is built from a list of measured and predicted phases of these elements, in the same method. Most of those were relaxed by a learned potential and then loosely by DFT, which in a few left the potential's cell as it was.", "The states at the Fermi level are averaged over about 0.1 eV.", "Our list of phases has no other structure of this formula, so none was compared."], "values": {"formation_energy_eV_per_atom": -0.503, "energy_above_hull_meV_per_atom": 83, "cohesive_energy_eV_per_atom": 2.6, "band_gap_eV": 0.0, "states_at_fermi_level_per_eV_per_atom": 0.26, "unenhanced_sommerfeld_coefficient_mJ_per_K2_per_mol_of_atoms": 0.61, "density_g_per_cm3": 3.44, "volume_Å3_per_atom": 29.73, "magnetic_order": "none", "formation_energy_with_spin_orbit_eV_per_atom": -0.502, "band_gap_with_spin_orbit_eV": 0.0, "states_at_fermi_level_with_spin_orbit_per_eV_per_atom": 0.26, "dimensions_of_bonding": 3, "is_polar": false, "nearest_neighbours_Å": {"Sn–As": 2.81, "Na–As": 2.98, "K–As": 3.37}, "neighbours": {"K": "5 As at 3.37 to 3.63 Å and 2 Na at 3.58 Å [1 more As at 4.29 Å]", "Na": "4 As at 2.98 Å and 2 Sn at 3.39 Å [NaAs₄ tetrahedron, angles 104 to 116°]", "Sn": "4 As at 2.81 Å, 2 Na at 3.39 Å and 2 Sn at 3.44 Å [SnAs₄ tetrahedron, angles 104 to 113°]", "As": "2 Sn at 2.81 Å, 2 Na at 2.98 Å and 5 K at 3.37 to 3.63 Å"}, "shortest_distances_of_other_pairs_Å": {"Na–Na": 3.44, "K–Sn": 3.65}, "lowest_mixture_of_other_formulas": [{"formula": "K3Na2SnAs3", "space_group": "Cmce", "share_of_atoms": 0.75, "formation_energy_eV_per_atom": -0.613, "structure_is_from": "the Materials Project"}, {"formula": "KSnAs", "space_group": "P6_3mc", "share_of_atoms": 0.25, "formation_energy_eV_per_atom": -0.504, "structure_is_from": "the Materials Project"}], "energy_above_that_mixture_meV_per_atom": 83}, "structure": {"cell": {"a": 6.771, "b": 15.311, "c": 6.883}, "sites": [["K", "8j", 0.2389, 0.1759, 0], ["Na", "4a", 0, 0, 0.25], ["Sn", "4b", 0.5, 0, 0.25], ["As", "8j", 0.2282, 0.3962, 0]], "relaxed_in": "r²SCAN+rVV10", "before_relaxation": {"source": "a calculated one from the Alexandria database", "space_group": "Ibam", "cell": {"a": 6.884, "b": 15.627, "c": 6.966}, "sites": [["K", "8j", 0.2412, 0.1766, 0], ["Na", "4a", 0, 0, 0.25], ["Sn", "4b", 0.5, 0, 0.25], ["As", "8j", 0.2267, 0.3969, 0]]}}, "notes_on_the_results": {"notes": ["Through its 4 As, Na shares edges with 2 Na and 2 Sn, and corners with 4 Sn. Through its 4 As, Sn shares edges with 2 Na and 2 Sn, and corners with 4 Na. That count leaves out K.", "The formation energy is relative to bcc K, bcc Na, grey Sn and grey As.", "No moments survive from a start with parallel spins.", "It has no gap, as the valence and conduction bands overlap, by at least 0.66 eV.", "With spin–orbit coupling it has no gap, as the valence and conduction bands overlap by at least 0.66 eV. Without it there is none, as they overlap by at least 0.66 eV. The two overlaps come from different k-points, so a change in them needn't all be the coupling's."], "on_the_method": {"known_error": "On compounds with a large volume per atom in our tests, it missed measured formation enthalpies by 0.06 eV per atom and volumes by 1.7% on average. Its competing phases and elements may have used any of our builds. Put on one zero, their energies agreed within 0.13 meV per atom in nine of ten, but about one magnetic run in fifty ended in another state."}}, "run_times": {"relaxation_and_ground_state": ["The learned potential PET-MAD, first guess at the structure, which DFT may not use (12 atoms): 11 s on 4 vCPUs (AMD EPYC).", "r²SCAN+rVV10 single point, 2 runs (12 atoms): 18 s (96 k-points, light settings) and 47 s (32 k-points, spin-polarised) on 4 vCPUs (Intel Xeon).", "r²SCAN+rVV10 single point, 2 runs (12 atoms): 11 s (96 k-points, spin-polarised, light settings) and 14 s (256 k-points) on 16 vCPUs (Intel Xeon).", "r²SCAN+rVV10 relaxation (12 atoms, 120 k-points, 5 steps): 21 s on 16 vCPUs (Intel Xeon).", "r²SCAN+rVV10 single point with band energies, 3 runs (12 atoms, 128 k-points): from 13 s (bands at 22 k-points) to 40 s (bands at 363 k-points) on 16 vCPUs (Intel Xeon), summing to 76 s.", "r²SCAN+rVV10 single point with density of states (12 atoms, 64 k-points, 512-point k-mesh for the density of states): 13 s on 16 vCPUs (Intel Xeon).", "r²SCAN+rVV10+SOC single point with density of states (12 atoms, 64 k-points, 512-point k-mesh for the density of states): 30 s on 16 vCPUs (Intel Xeon).", "r²SCAN+rVV10+SOC single point with band energies (12 atoms, 64 k-points, bands at 10 k-points): 21 s on 16 vCPUs (Intel Xeon).", "Together these used 55 vCPU-minutes."]}}